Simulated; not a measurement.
{"formula": "Sc2MoAl3", "space_group": "R-3m", "property": "electric field gradients and quadrupole couplings", "method": {"name": "r²SCAN", "program": "dft", "known_error": "In our tests on 74 crystals, none a known magnet or with a U, 83 quadrupole couplings lay typically 10% from the measured ones, but small ones can be far off, and in four salts with nearly degenerate d orbitals Fe's Mössbauer splittings were mostly 1.6 to 3 times too large."}, "notes": ["The gradients are for atoms at rest. Vzz is the tensor's principal value of largest size. A coupling is the size of eQVzz/h, for the isotope's tabulated quadrupole moment Q (Stone, IAEA, INDC(NDS)-0833, 2021).", "The gradients are those of the magnetic state, whose order, uneven filling of the orbitals or slight distortion can give a site a gradient or an asymmetry that the structure's symmetry forbids. Where it makes a site's atoms differ, the largest is given. An NQR line leaves out the hyperfine field of that order, which would split it.", "The remaining notes are on the crystal's structure and ground state.", "r²SCAN can give a metal moments that are too large, or that the real one lacks, and can choose the wrong order."], "caution": "Some of these results are doubtful; see the notes after them.", "values": {"sites": {"Sc": {"Vzz_1e21_V_per_m2": 2.77, "asymmetry": 0.0, "isotope": "45Sc", "quadrupole_coupling_size_MHz": 14.7, "highest_NQR_line_MHz": 3.16}, "Mo": {"Vzz_1e21_V_per_m2": 1.81, "asymmetry": 0.01, "isotope": "95Mo", "quadrupole_coupling_size_MHz": 0.963, "highest_NQR_line_MHz": 0.289}, "Al": {"Vzz_1e21_V_per_m2": -3.95, "asymmetry": 0.11, "Vzz_axis": "towards a neighbouring Mo", "isotope": "27Al", "quadrupole_coupling_size_MHz": 14.0, "highest_NQR_line_MHz": 4.19}}}, "structure": {"cell": {"a": 5.372, "c": 13.026}, "sites": [["Sc", "6c", 0, 0, 0.3711], ["Mo", "3a", 0, 0, 0], ["Al", "9d", 0.5, 0, 0.5]], "relaxed_in": "r²SCAN", "starting_structure": "a calculated one from the Alexandria database"}, "ground_state": {"method": "r²SCAN", "program": "dft", "energy_above_hull_meV_per_atom": 0, "magnetic_order": "antiferromagnetic", "kind_of_order_is_decided_in_this_method": false}, "notes_on_the_results": {"notes": ["Among the atoms of Al, Vzz lies along 3 different directions.", "By Löwdin's projections, Al's p orbital along the axis of Vzz holds 0.98 electrons, and the two across it 0.76 each on average. These counts move charge from anions to cations, so they compare only between sites with like neighbours, and to about 0.03 electron. In our tests such counts followed large changes of a gradient, but not always those of about 10%.", "At Sc and Mo, a coarser mesh of k-points may change the gradient by up to a quarter, or by 0.04 × 10²¹ V/m² where it is small.", "The remaining notes are on the crystal's structure and ground state.", "The magnetic order is undecided, since the lowest states are too close to rank with confidence."]}, "run_times": {"this_property": ["r²SCAN single point with electric field gradients, 2 runs (12 atoms, spin-polarised): 24 s (405 k-points) and 44 s (864 k-points) on 16 vCPUs (AMD EPYC).", "r²SCAN single point (12 atoms, 512 k-points, spin-polarised): 37 s on 16 vCPUs (AMD EPYC).", "Together these used 28 vCPU-minutes."]}}